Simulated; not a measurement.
{"formula": "IrTe6I3", "space_group": "R-3c", "property": "relaxed structure and formation energy", "method": {"name": "r²SCAN+rVV10", "program": "our DFT code", "known_error": "On crystals of molecules or chains in our tests, it missed measured formation enthalpies by 0.07 eV per atom and volumes by 3% on average. Its competing phases and elements may have used any of our builds. Put on one zero, their energies agreed within 0.13 meV per atom in nine of ten, but about one magnetic run in fifty ended in another state."}, "notes": ["A learned potential took the relaxation's first steps, and DFT finished it. No distortion of lower symmetry was looked for, except any that an order of spins or orbitals brings, so the crystal may be unstable against one.", "The values with spin–orbit coupling rest on a further run, with no atom moved. All the others leave it out. In our tests on six compounds, our DFT code and VASP differed by 0.01 eV per atom on average in the coupling's effect on the formation energy.", "The hull is built from a list of measured and predicted phases of these elements, in the same method. Most of those were relaxed by a learned potential and then loosely by DFT, which in a few left the potential's cell as it was.", "In our tests the cohesive energies of 22 transition metals missed by 0.4 eV per atom on average, and a compound carries its elements' errors in proportion.", "The formation energy is relative to fcc Ir, trigonal Te and solid I₂.", "Our list of phases has no other structure of this formula, so none was compared.", "Without spin–orbit coupling, a narrow gap in r²SCAN+rVV10 of a compound of Sb, Te, Hg or Tl can be too wide as well as too narrow.", "With spin–orbit coupling a gap in r²SCAN+rVV10 is usually too narrow, so it needn't be nearer the real one than the gap without."], "caution": "Some of these results are doubtful; see the notes after them.", "structure": {"cell": {"a": 15.447, "c": 10}, "sites": [["Ir", "6a", 0, 0, 0.25], ["Te", "36f", 0.0684, 0.1632, 0.0959], ["I", "18e", 0.7309, 0, 0.25]], "relaxed_in": "r²SCAN+rVV10", "before_relaxation": {"source": "a calculated one from the Materials Project", "space_group": "R-3c", "cell": {"a": 16.557, "c": 10.049}, "sites": [["Ir", "6a", 0, 0, 0.25], ["Te", "36f", 0.0685, 0.1531, 0.0963], ["I", "18e", 0.743, 0, 0.25]]}}, "values": {"formation_energy_eV_per_atom": -0.209, "energy_above_hull_meV_per_atom": 0, "cohesive_energy_eV_per_atom": 2.91, "band_gap_eV": 0.99, "gap_is_direct": true, "least_direct_gap_eV": 0.99, "density_g_per_cm3": 6.45, "volume_Å3_per_atom": 34.44, "magnetic_order": "none", "formation_energy_with_spin_orbit_eV_per_atom": -0.192, "band_gap_with_spin_orbit_eV": 0.87, "least_direct_gap_with_spin_orbit_eV": 0.87, "dimensions_of_bonding": 1, "is_polar": false, "nearest_neighbours_Å": {"Ir–Te": 2.68, "Te–I": 3.1}, "neighbours": {"Ir": "6 Te at 2.68 Å [IrTe₆ octahedron, angles 84 to 96°]", "Te": "1 Ir at 2.68 Å, 2 Te at 2.91 Å and 1 I at 3.10 Å", "I": "2 Te at 3.10 Å (80° apart)"}, "lowest_mixture_of_other_formulas": [{"formula": "IrTe8I5", "space_group": "P-1", "share_of_atoms": 0.84, "formation_energy_eV_per_atom": -0.17, "structure_is_from": "the Materials Project"}, {"formula": "IrTe3", "space_group": "P2_1/c", "share_of_atoms": 0.16, "formation_energy_eV_per_atom": -0.284, "structure_is_by_analogy": true}], "energy_above_that_mixture_meV_per_atom": -21}, "notes_on_the_results": {"notes": ["The strongest bonds, judged by their lengths, form chains, and the shortest contact between those is I–I at 3.75 Å.", "No moments survive from a start with parallel spins.", "The band gap is direct, at the zone-boundary point k = (0.5, 0.5, 0). Here k is in the reciprocal axes of the conventional cell.", "Its band edges weren't searched for again with spin–orbit coupling, so its gap with that may be too wide."]}, "run_times": {"relaxation_and_ground_state": ["Our DFT code, r²SCAN+rVV10 single point (20 atoms, 3×3×3 k-mesh, spin-polarised): 45 s on 4 vCPUs (Intel Xeon).", "Our DFT code, r²SCAN+rVV10 relaxation (20 atoms, 3×3×3 k-mesh, 8 steps): 20 s on 16 vCPUs (AMD EPYC).", "Our DFT code, r²SCAN+rVV10 relaxation (20 atoms, 4×4×4 k-mesh, 2 steps): 3 s on one H100 GPU.", "Our DFT code, r²SCAN+rVV10 single point with band energies, 5 runs (20 atoms, 32 k-points): from 14 s (bands at 11 k-points) to 19 s (bands at 32 k-points) on 16 vCPUs (AMD EPYC), summing to 82 s.", "Our DFT code, r²SCAN+rVV10 single point (20 atoms, 3×3×3 k-mesh): 28 s on 4 vCPUs (AMD EPYC).", "Our DFT code, r²SCAN+rVV10+SOC single point with band energies (20 atoms, 3×3×3 k-mesh, bands at 9 k-points): 30 s on 16 vCPUs (AMD EPYC).", "Together these used 40 vCPU-minutes and 3 s of an H100."]}}